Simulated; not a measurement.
{"formula": "K4NaZn3F12", "space_group": "Im-3m", "property": "orbital make-up of the electronic states", "method": {"name": "r²SCAN, with Löwdin's projections of the states", "program": "our DFT code", "known_error": "In our tests on 61 crystals, our DFT code and VASP agreed within 0.05 eV on a centre and 1 point on a share nine times in ten, but another choice of orbitals often changes a share by 10 to 60% of itself, and typically moves a centre by 0.1 eV, or by 0.3 for an early metal's d and 0.7 for a metal's p."}, "notes": ["Our DFT code projects the states on free atoms' orbitals, made orthogonal by Löwdin's method, and our own script averages over energy, so counts and shares are approximate.", "A shell's centre is the mean energy of the middle 80% of its filled states, over all its element's atoms, and its marks are the means around their 10% and 90% points. Its count includes its share of the bonds, so a formally empty shell has one too.", "What a shell has below the lowest energy that is counted, as in the 2s bands of N, O and F, is left out, so its count can be short.", "In our tests against measurement (in arXiv:1505.05245 and arXiv:2007.11150), r²SCAN put the d states of Zn and Cd 1.6 to 3.2 eV too high.", "Energies are from the Fermi level, and states are counted down to −12 eV, or −17 for K 3p and Zn 3d. A shell may have gaps between its marks, so its centre is a mean and needn't be a level. Weight in a distant band can pull a mark far out, and the centre too.", "Densities of states are of both spins, and are converged to about 5%, except beside narrow peaks and in dips. Those at the Fermi level are averaged over about 0.1 eV, so beside a steep edge they take in its tail.", "The empty d shell of K isn't projected on, though those of Ca, Sr and Ba are. So the other atoms' figures take in part of that weight, and can read up to about a fifth higher than they would beside one of those three.", "The rest of the states lies in shells that aren't named, such as most elements' outer s, or in no orbital, as between the atoms. Most metals' empty p shells aren't projected on, so their neighbours' counts and shares take in part of that weight.", "The remaining notes are on the crystal's structure and ground state.", "Without a U, r²SCAN can turn an insulating oxide or halide with moments into a metal.", "r²SCAN can give a metal moments that are too large, or that the real one lacks, and can choose the wrong order."], "caution": "The crystal's structure or ground state is in some doubt; see the notes after the results.", "structure": {"cell": {"a": 8.16}, "sites": [["K", "8c", 0.25, 0.25, 0.25], ["Na", "2a", 0, 0, 0], ["Zn", "6b", 0, 0.5, 0.5], ["F", "12d", 0.25, 0, 0.5], ["F", "12e", 0.2682, 0, 0]], "relaxed_in": "r²SCAN", "starting_structure": "a calculated one from the Alexandria database"}, "values": {"filled_shells": {"K 3p": {"electrons_per_atom": 6.0, "centre_eV": -10.44, "lower_mark_eV": -10.5, "upper_mark_eV": -10.4}, "Zn 3d": {"electrons_per_atom": 9.8, "centre_eV": -3.88, "lower_mark_eV": -5.1, "upper_mark_eV": -1.4}, "F 2p": {"electrons_per_atom": 5.8, "centre_eV": -2.26, "lower_mark_eV": -4.7, "upper_mark_eV": -1.2}}, "states_at_the_fermi_level_per_eV_per_atom": 0.31, "mean_states_per_eV_per_atom_in_ranges_from_the_fermi_level": {"−1.5 to 0 eV": 0.6, "−0.3 to 0 eV": 0.27, "0 to 0.3 eV": 0.17, "0 to 1.5 eV": 0.033}, "shares_at_the_fermi_level_percent": {"F 2p": 65, "Zn 3d": 34, "the rest": 1}, "states_at_the_fermi_level_per_eV_per_atom_of_its_element": {"Zn 3d": 0.71, "F 2p": 0.33}}, "ground_state": {"method": "r²SCAN", "program": "our DFT code", "energy_above_hull_meV_per_atom": 0, "magnetic_order": "ferromagnetic", "kind_of_order_is_decided_in_this_method": false}, "notes_on_the_results": {"notes": ["Within 1.5 eV of the Fermi level the density of states, per eV and atom and averaged over about 0.1 eV, is highest (2.27) at the lower end of that range. Within 1.5 eV of the Fermi level it is lowest (0.000) at the upper end of that range.", "The remaining notes are on the crystal's structure and ground state.", "The ground state's Fermi level lies about 0.2 eV below a gap of about 5.7 eV, with 1 hole between them for every 20 atoms. A functional without exact exchange, or a high symmetry, can spread out a carrier that the real crystal traps."]}, "run_times": {"this_property": ["Our DFT code, r²SCAN single point with density of states (20 atoms, 6×6×6 k-mesh, 12×12×12 k-mesh for the density of states, spin-polarised): 40 s on 16 vCPUs (Intel Xeon)."]}}